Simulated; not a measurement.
{"formula": "BaTcO4Cl", "space_group": "C2/m", "property": "electric field gradients and quadrupole couplings", "method": {"name": "r²SCAN", "program": "dft", "known_error": "In our tests on 74 crystals, 83 quadrupole couplings of various elements lay typically 10% from the measured ones, and within 25% four times in five, though small ones can be far off."}, "notes": ["The gradients are for atoms at rest. Vzz is the tensor's principal value of largest size. A coupling is the size of eQVzz/h, for the isotope's tabulated quadrupole moment Q (Stone, IAEA, INDC(NDS)-0833, 2021). A site's number counts its element's sites in the structure's order.", "The remaining notes are on the crystal's structure and ground state.", "The gap in r²SCAN is typically 20 to 30% too narrow, by our tests."], "caution": "Some of these results are doubtful; see the notes after them.", "structure": {"cell": {"a": 10.938, "b": 8.189, "c": 7.482, "beta": 103.16}, "sites": [["Ba", "4i", 0.2121, 0, 0.1394], ["Tc", "4i", 0.3674, 0, 0.7471], ["O", "4i", 0.2971, 0, 0.5193], ["O", "4i", 0.4738, 0, 0.2286], ["O", "8j", 0.1746, 0.3312, 0.1434], ["Cl", "4i", 0.0386, 0, 0.7645]], "relaxed_in": "r²SCAN", "starting_structure": "a calculated one from the Alexandria database"}, "values": {"sites": {"Ba": {"Vzz_1e21_V_per_m2": -5.26, "asymmetry": 0.28, "isotope": "137Ba", "quadrupole_coupling_size_MHz": 30.0, "highest_NQR_line_MHz": 15.2}, "Tc": {"Vzz_1e21_V_per_m2": -2.79, "asymmetry": 0.45, "isotope": "99Tc", "quadrupole_coupling_size_MHz": 8.69, "highest_NQR_line_MHz": 1.43}, "O1": {"Vzz_1e21_V_per_m2": 3.47, "asymmetry": 0.42, "isotope": "17O", "quadrupole_coupling_size_MHz": 2.15, "highest_NQR_line_MHz": 0.624}, "O2": {"Vzz_1e21_V_per_m2": 3.55, "asymmetry": 0.34, "isotope": "17O", "quadrupole_coupling_size_MHz": 2.2, "highest_NQR_line_MHz": 0.645}, "O3": {"Vzz_1e21_V_per_m2": 3.98, "asymmetry": 0.47, "isotope": "17O", "quadrupole_coupling_size_MHz": 2.47, "highest_NQR_line_MHz": 0.712}, "Cl": {"Vzz_1e21_V_per_m2": 1.28, "asymmetry": 0.9, "Vzz_axis": "at 28° to its shortest bond (to Ba)", "isotope": "35Cl", "quadrupole_coupling_size_MHz": 2.52, "highest_NQR_line_MHz": 1.42}}}, "ground_state": {"method": "r²SCAN", "program": "dft", "energy_above_hull_meV_per_atom": 47, "magnetic_order": "none"}, "notes_on_the_results": {"notes": ["By Löwdin's projections, Cl's p orbital along the axis of Vzz holds 1.82 electrons, and the two across it 1.87 each on average. These counts move charge from anions to cations, so they compare only between sites with like neighbours, and to about 0.03 electron. In our tests an imbalance of under 0.2 electron followed the gradient poorly.", "Where the asymmetry is near 1, Vzz's sign and axis say little."]}, "run_times": {"this_property": ["r²SCAN single point with electric field gradients (14 atoms, 147 k-points): 4 s on 16 vCPUs (AMD EPYC).", "r²SCAN single point (14 atoms, 147 k-points): 16 s on 16 vCPUs (Intel Xeon).", "Together these used 5.3 vCPU-minutes."]}}